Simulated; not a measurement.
{"formula": "CaF2", "space_group": "P6_3/mmc", "property": "Seebeck coefficient against doping and temperature", "of": {"carriers": "electrons"}, "method": {"name": "Boltzmann equation at a constant relaxation time, on HSE06's bands with spin–orbit coupling, as our own script fitted them to its levels and r²SCAN's", "program": "The DFT code and BoltzTraP2 26.3.1"}, "notes": ["BoltzTraP2 interpolated the bands from 89 k-points that symmetry leaves distinct, and misses further points near the edges by about 1 meV.", "Each mass is that of one parabolic band with as many electrons and the same conductivity or Seebeck coefficient.", "The values without an axis are for grains of all orientations side by side.", "While one sign of carrier conducts, the coefficient depends on how the relaxation time changes with energy, and not on its length. The second set of values has scattering in proportion to the density of states, which in doped crystals missed measurements by more, nearly always falling short, and sometimes had the wrong sign.", "The highest power factor is sought among the dopings of 10¹⁷ to 10²¹ per cm³ that give the coefficient the carriers' own sign, and leave the Fermi level within 0.5 eV of the gap.", "Doping only moves the Fermi level in the static crystal's bands, which is crude at 10²¹ per cm³. Phonon drag and polarons are left out, and whether the crystal can be so doped or so heated isn't calculated.", "The remaining notes are on the crystal's structure and ground state.", "The gap of a halide in r²SCAN is typically 25 to 35% too narrow, by our tests."], "caution": "Some of these results are doubtful; see the notes after them.", "values": {"net_doping_per_cm3": [1e+18, 1e+19, 1e+20, 1e+21], "seebeck_coefficient_microvolt_per_K": {"300 K": [-431, -238, -84, null], "600 K": [-522, -326, -146, null], "900 K": [-576, -379, -191, null]}, "seebeck_coefficient_with_scattering_by_density_of_states_microvolt_per_K": {"300 K": [-382, -193, -57, null], "600 K": [-473, -278, -107, null], "900 K": [-526, -329, -146, null]}, "seebeck_coefficient_by_axis_microvolt_per_K": {"a": {"300 K": [-430, -237, -83, null], "600 K": [-521, -324, -144, null], "900 K": [-574, -377, -189, null]}, "c": {"300 K": [-432, -239, -85, null], "600 K": [-524, -327, -148, null], "900 K": [-578, -381, -193, null]}}, "conductivity_over_relaxation_time_1e18_per_ohm_m_s": {"300 K": [0.047, 0.47, 4.6, null], "600 K": [0.046, 0.46, 4.5, null], "900 K": [0.045, 0.45, 4.4, null]}, "conductivity_over_relaxation_time_by_axis_1e18_per_ohm_m_s": {"a": {"300 K": [0.036, 0.36, 3.5, null], "600 K": [0.035, 0.35, 3.4, null], "900 K": [0.034, 0.34, 3.3, null]}, "c": {"300 K": [0.07, 0.69, 6.8, null], "600 K": [0.069, 0.68, 6.8, null], "900 K": [0.067, 0.67, 6.7, null]}}, "fermi_level_above_the_conduction_band_bottom_eV": {"300 K": [-0.06, 0.0, 0.12, null], "600 K": [-0.18, -0.06, 0.1, null], "900 K": [-0.33, -0.14, 0.07, null]}, "conductivity_mass_in_electron_masses": {"300 K": [0.6, 0.6, 0.61, null], "600 K": [0.61, 0.61, 0.62, null], "900 K": [0.63, 0.63, 0.64, null]}, "seebeck_mass_in_electron_masses": {"300 K": [0.61, 0.62, 0.63, null], "600 K": [0.62, 0.63, 0.63, null], "900 K": [0.63, 0.63, 0.64, null]}, "highest_power_factor_over_relaxation_time_1e10_W_per_m_K2_s": {"300 K": 3.5, "600 K": 9.7, "900 K": 17}, "doping_at_that_power_factor_per_cm3": {"300 K": 4e+19, "600 K": 1e+20, "900 K": 2e+20}, "seebeck_coefficient_at_that_power_factor_microvolt_per_K": {"300 K": -129, "600 K": -131, "900 K": -134}, "gap_of_these_bands_eV": 8.32}, "structure": {"cell": {"a": 3.861, "c": 5.579}, "sites": [["Ca", "2c", "1/3", "2/3", 0.25], ["F", "2a", 0, 0, 0], ["F", "2d", "1/3", "2/3", 0.75]], "relaxed_in": "r²SCAN", "starting_structure": "a calculated one from the Materials Cloud three-dimensional crystals database, as copied in the data set Massive Atomic Diversity"}, "ground_state": {"method": "r²SCAN", "program": "dft", "energy_above_hull_meV_per_atom": 191, "magnetic_order": "none"}, "notes_on_the_results": {"notes": ["The bands are r²SCAN's, corrected by a fit to HSE06's own levels at 63 k-points. Near the edges the fit misses a point that is left out of it by about 2 meV, on average.", "The bands have a gap of 8.32 eV, against a gap of 6.94 eV in r²SCAN with spin–orbit coupling.", "Within 0.3 eV of their bottom, the conduction bands have minima at Γ (one valley).", "A null Seebeck coefficient at one doping is where the Fermi level would lie over 0.5 eV beyond the gap, which wasn't calculated.", "The remaining notes are on the crystal's structure and ground state.", "The crystal lies 191 meV per atom above another structure of this formula, a measured one (COD 2300449) in space group Fm-3m."], "on_the_method": {"known_error": "In our only tests with gaps over 1 eV in r²SCAN, on three oxides and TiCoSb, whose gaps reach 2.2 eV, it fell short of all 14 measured coefficients, typically by a third."}}, "run_times": {"this_property": ["r²SCAN+SOC single point with band energies, 4 runs (6 atoms, 144 k-points): from 10 s (bands at 10 k-points) to 19 s (bands at 56 k-points) on 4 vCPUs (AMD EPYC), summing to 56 s.", "Gaussian-process model of a hybrid's correction to the bands, 3 runs: 1 s each on 4 vCPUs (AMD EPYC), summing to 3 s.", "HSE06+SOC single point with band energies, 2 runs (6 atoms, 100 k-points, light settings): 30 s (bands at 20 k-points) and 38 s (bands at 28 k-points) on 16 vCPUs (AMD EPYC).", "BoltzTraP2, band interpolation and Boltzmann transport (6 atoms, 7 bands, 89 irreducible k-points): 8 s on 4 vCPUs (AMD EPYC).", "BoltzTraP2, band interpolation and search for valleys (6 atoms, 7 bands, 89 irreducible k-points): 3 s on 4 vCPUs (AMD EPYC).", "Together these used 23 vCPU-minutes."]}}